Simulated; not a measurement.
{"formula": "Co2Ni3", "space_group": "C2/m", "property": "orbital make-up of the electronic states", "method": {"name": "r²SCAN, with Löwdin's projections of the states", "program": "our DFT code", "known_error": "In our tests on 61 crystals, our DFT code and VASP agreed within 0.05 eV on a centre and 1 point on a share nine times in ten, but another choice of orbitals often changes a share by 10 to 60% of itself, and typically moves a centre by 0.1 eV, or by 0.3 for an early metal's d and 0.7 for a metal's p."}, "notes": ["Our DFT code projects the states on free atoms' orbitals, made orthogonal by Löwdin's method, and our own script averages over energy, so counts and shares are approximate.", "A shell's centre is the mean energy of the middle 80% of its filled states, over all its element's atoms, and its marks are the means around their 10% and 90% points. Its count includes its share of the bonds, so a formally empty shell has one too.", "Energies are from the Fermi level, and states are counted down to −12 eV. A shell may have gaps between its marks, so its centre is a mean and needn't be a level. Weight in a distant band can pull a mark far out, and the centre too.", "Densities of states are of both spins, and are converged to about 5%, except beside narrow peaks and in dips. Those at the Fermi level are averaged over about 0.1 eV, so beside a steep edge they take in its tail.", "The rest of the states lies in shells that aren't named, such as most elements' outer s, or in no orbital, as between the atoms. Most metals' empty p shells aren't projected on, so their neighbours' counts and shares take in part of that weight.", "The remaining notes are on the crystal's structure and ground state.", "r²SCAN puts the magnetic metals Cr, Fe and Co too low in energy beside many of their compounds, so one that has been made can seem unstable, most of all where that element is among its competing phases.", "r²SCAN can give a metal moments that are too large, or that the real one lacks, and can choose the wrong order."], "caution": "The crystal's structure or ground state is in some doubt; see the notes after the results.", "structure": {"cell": {"a": 12.399, "b": 2.424, "c": 7.608, "beta": 109.54}, "sites": [["Co", "4i", 0.1929, 0, 0.3607], ["Co", "4i", 0.2902, 0, 0.1424], ["Ni", "4i", 0.0193, 0, 0.7634], ["Ni", "4i", 0.3983, 0, 0.9281], ["Ni", "4i", 0.4023, 0, 0.4623]], "relaxed_in": "r²SCAN", "starting_structure": "a calculated one from the Alexandria database"}, "values": {"filled_shells": {"Co 3d": {"electrons_per_atom": 7.7, "centre_eV": -2.99, "lower_mark_eV": -5.1, "upper_mark_eV": -0.9}, "Ni 3d": {"electrons_per_atom": 8.8, "centre_eV": -2.32, "lower_mark_eV": -4.3, "upper_mark_eV": -0.8}}, "states_at_the_fermi_level_per_eV_per_atom": 0.99, "mean_states_per_eV_per_atom_in_ranges_from_the_fermi_level": {"−1.5 to 0 eV": 1.55, "−0.3 to 0 eV": 1.01, "0 to 0.3 eV": 1.06, "0 to 1.5 eV": 0.92}, "shares_at_the_fermi_level_percent": {"Ni 3d": 59, "Co 3d": 31, "the rest": 10}, "states_at_the_fermi_level_per_eV_per_atom_of_its_element": {"Co 3d": 0.77, "Ni 3d": 0.97}}, "ground_state": {"method": "r²SCAN", "program": "our DFT code", "energy_above_hull_meV_per_atom": 110, "magnetic_order": "ferromagnetic"}, "notes_on_the_results": {"notes": ["Within 1.5 eV of the Fermi level the density of states, per eV and atom and averaged over about 0.1 eV, is highest (2.76) at −1.25 eV. Within 1.5 eV of the Fermi level it is lowest (0.39) at the upper end of that range.", "The remaining notes are on the crystal's structure and ground state.", "Another structure of this formula, one from Alexandria in space group I4/mmm, lies 102 meV per atom below the crystal."]}, "run_times": {"this_property": ["Our DFT code, r²SCAN single point with density of states (10 atoms, 1,125 k-points, 6,561-point k-mesh for the density of states, spin-polarised): 7.2 min on 16 vCPUs (Intel Xeon)."]}}